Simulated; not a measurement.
{"formula": "Y3ZnN", "space_group": "Pm-3m", "property": "surface energy and work function", "of": {"face": "(2 1 0)", "terminations": ["Y2N, with YZn at 1.06 Å beneath it as cut", "YZn, with Y2N at 1.07 Å beneath it as cut"]}, "method": {"name": "r²SCAN on a slab", "program": "dft", "known_error": "In our r²SCAN tests, work functions were 0.2 eV too low on average and up to 0.7 (37 faces of 16 crystals), and five elements' mean surface energies within 21% of measurement; compounds' are untested."}, "notes": ["The surface stress is rough: in our test on one face of a metal, it went from 0.8 to 1.9 N/m with the mesh and the thickness.", "The cut breaks 19.7 Y–Y (3.37 Å), 19.7 Y–Zn (3.37 Å) and 5.9 Y–N (2.38 Å) bonds per nm², for the two new faces together.", "The slab's two sides differ, so its energy and stress are their means, and any pair of numbers is in the order of the terminations.", "The slab is bare and stoichiometric. A learned potential (PET-OMat) chose its cut and starting positions, from which r²SCAN relaxed it, with its middle held. A reconstruction may have been missed, and no other thickness was tried."], "caution": "The crystal's structure or ground state is in some doubt; see the notes after the results.", "structure": {"cell": {"a": 4.764}, "sites": [["Y", "3c", 0, 0.5, 0.5], ["Zn", "1a", 0, 0, 0], ["N", "1b", 0.5, 0.5, 0.5]], "relaxed_in": "r²SCAN", "starting_structure": "a calculated one from the Alexandria database", "slab": {"atoms": 30, "thickness_A": 12.8, "surface_cell": {"a": 4.76, "b": 10.65, "gamma": 90.0}}}, "values": {"mean_surface_energy_J_per_m2": 1.35, "work_function_eV": [2.62, 3.05], "mean_tensile_surface_stress_averaged_over_directions_N_per_m": 1.1, "outer_atoms_move_out_from_slab_middle_A": [{"Y": {"least": -0.22, "greatest": 0.04}, "N": -0.17}, {"Zn": -0.61, "Y": -0.2}]}, "ground_state": {"method": "r²SCAN", "program": "dft", "energy_above_hull_meV_per_atom": 54, "magnetic_order": "none"}, "notes_on_the_results": {"notes": ["Another cut of this face gives 1.4 J/m².", "Another cut of this face gives 1.39 J/m², as the mean of its two sides.", "The remaining notes are on the crystal's structure and ground state.", "The crystal lies 54 meV per atom above another structure of this formula, one from Alexandria in space group Pnma."]}, "run_times": {"this_property": ["The learned potential PET-OMat, first guess at the structure, which DFT may not use (5 atoms): 8 s on 4 vCPUs (Intel Xeon).", "The learned potential PET-OMat, screening and relaxations of candidate slabs, 3 runs (at most 112 atoms): from 60 s (1 face) to 2.8 min (7 faces) on 16 vCPUs (Intel Xeon), summing to 4.9 min.", "r²SCAN relaxation in a fixed cell, 5 runs (cell with vacuum): from 25 s (15 atoms, 64 k-points, 5 steps) to 5.3 min (60 atoms, 16 k-points, 9 steps) on 16 vCPUs, summing to 10 min.", "r²SCAN single point, 4 runs: from 16 s (5 atoms, 2,016 k-points) to 84 s (5 atoms, 2,232 k-points) on 4 vCPUs (Intel Xeon), summing to 3.2 min.", "r²SCAN single point, 5 runs: from 43 s (30 atoms, 72 k-points, cell with vacuum) to 5.0 min (60 atoms, 36 k-points, cell with vacuum) on 16 vCPUs, summing to 9.1 min.", "Together these used 6.7 vCPU-hours.", "These runs were for 5 cuts of its faces together."]}}